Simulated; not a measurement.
{"material": "amorphous Ga₀.₆Hf₀.₄O₁.₇ on 4H-SiC", "family": "amorphous insulators on GaN and silicon carbide", "design": {"channel": "4H-SiC", "host": "Ga", "guest": "Hf", "share": 0.4, "nitrogen": 0}, "what": "one cell of amorphous Ga₀.₆Hf₀.₄O₁.₇", "formula": "Ga24Hf16O68", "method": "Quenched from the melt with the learned potential PET-MAD, which also gave the vibrations, and relaxed with its cell in r²SCAN (our DFT code). The gap with vibrations is from one snapshot, so its difference from the gap at rest is noisy. A gap is at Γ. It passes over one filled level for every 20 anions, and up to as many empty ones that are spread over fewer than ten atoms. The optical permittivity is from r²SCAN in VASP.", "check_against_measurements": {"summary": "Barriers for holes were compared with 18 photoemission values from three groups, mostly of simple oxides on GaN. A change of insulator within one group's values was 0.63 eV off, against 1.03 eV for predicting no change, but among the metal oxides alone it was hardly better than predicting no change. Barriers for electrons failed the same check (1.6 eV off, no better than no change), and oxynitrides, the interface's own dipole and the other properties are unchecked.", "properties": {"barrier for holes": {"bar": "missed, with an error in a change of 0.63 eV, where 0.5 was allowed and predicting no change gives 1.03", "least_change_taken_as_resolved": "0.65 eV"}}, "failed": {"barrier for electrons": "an error in a change of 1.63 eV, against a bar of 0.50 and 1.60 for predicting no change"}}, "known_limit": "Against 12 measured cases on GaN and SiC, ten of this method's conduction edges were within about 0.8 eV, as often high as low. MgO's was about 3 eV too low, and that of an oxide of Al and Ti 1.5 eV too high. So a change in the barrier for electrons between insulators was no better than predicting none.", "caveats": ["By our own rule, a cell is partly crystallised if its cations' strongest Bragg peak is over half a perfect crystal's. Glassy ones have 0.15 to 0.4 of it, and some lie between.", "The hybrid's gaps of these glasses can miss those of real films by about 2 eV either way. Silica's is 9.9 eV against a measured 8.9 (Afanas'ev and Stesmans, 2000), and MgO's barriers on GaN are 2.3 eV for holes and 0.1 for electrons, against a measured 1.2 and 2.8 (Supardan and colleagues, 2019)."], "quench_ps": 13.8, "partly_crystallised": false, "density_g_cm3": 6.146, "optical_permittivity_zz": 3.419, "gap_ev": {"r2scan": 3.407, "hse06": 4.501, "dielectric_dependent_pbe0": 5.666, "dielectric_dependent_pbe0_with_vibrations": 5.578}, "cations": {"Ga": {"anions_around": 4.333, "median_bond_angstrom": 1.87}, "Hf": {"anions_around": 6.375, "median_bond_angstrom": 2.107}}, "largest_force_left_ev_angstrom": 0.211, "structure_from_learned_potential": {"lattice_angstrom": [[11.57, 0.0, 0.0], [0.0, 11.57, 0.0], [0.0, 0.0, 11.57]], "sites_fractional": [["O", 0.2795, 0.1493, 0.7742], ["Ga", 0.1604, 0.9495, 0.3234], ["O", 0.0312, 0.4872, 0.9147], ["O", 0.4262, 0.5405, 0.5397], ["Ga", 0.1269, 0.5818, 0.0054], ["Ga", 0.8941, 0.1477, 0.9222], ["O", 0.6575, 0.0195, 0.5329], ["O", 0.8136, 0.196, 0.2063], ["Ga", 0.542, 0.7789, 0.6973], ["O", 0.2934, 0.9193, 0.2401], ["O", 0.2112, 0.4452, 0.0531], ["Hf", 0.2551, 0.4932, 0.5057], ["Ga", 0.0202, 0.1567, 0.4606], ["O", 0.675, 0.5255, 0.4477], ["O", 0.8135, 0.1096, 0.7916], ["O", 0.4972, 0.9519, 0.3424], ["Ga", 0.5649, 0.5689, 0.8397], ["Ga", 0.531, 0.7951, 0.3702], ["O", 0.512, 0.4051, 0.3106], ["O", 0.5573, 0.4022, 0.8561], ["O", 0.6124, 0.8975, 0.7759], ["O", 0.0105, 0.5101, 0.1984], ["O", 0.7838, 0.3437, 0.8048], ["O", 0.3444, 0.7666, 0.0229], ["O", 0.4608, 0.1809, 0.4207], ["Ga", 0.1651, 0.1555, 0.1695], ["Hf", 0.2926, 0.2033, 0.4319], ["O", 0.4217, 0.9984, 0.0633], ["O", 0.5222, 0.7267, 0.8846], ["O", 0.5006, 0.782, 0.53], ["O", 0.2657, 0.3036, 0.5718], ["O", 0.1637, 0.0719, 0.4302], ["O", 0.2741, 0.5732, 0.2299], ["Ga", 0.5136, 0.0351, 0.4786], ["Hf", 0.7583, 0.3966, 0.979], ["Hf", 0.8966, 0.0373, 0.2241], ["O", 0.2614, 0.6635, 0.459], ["O", 0.5644, 0.1566, 0.7419], ["O", 0.5413, 0.15, 0.2009], ["O", 0.0132, 0.2214, 0.8441], ["Hf", 0.4537, 0.5361, 0.228], ["O", 0.0685, 0.3847, 0.6985], ["Ga", 0.577, 0.5258, 0.5714], ["Hf", 0.6789, 0.1158, 0.0991], ["O", 0.8797, 0.4401, 0.58], ["O", 0.6889, 0.246, 0.3994], ["O", 0.8974, 0.0631, 0.4055], ["O", 0.6069, 0.6271, 0.6937], ["Hf", 0.9873, 0.7051, 0.2346], ["Ga", 0.5556, 0.2587, 0.3176], ["O", 0.6418, 0.8133, 0.0746], ["Hf", 0.0877, 0.3265, 0.9703], ["Ga", 0.6718, 0.0443, 0.7952], ["Ga", 0.9534, 0.5025, 0.4544], ["O", 0.1907, 0.6383, 0.8713], ["O", 0.9033, 0.6366, 0.3737], ["Ga", 0.4144, 0.0826, 0.7146], ["Hf", 0.2772, 0.7525, 0.1856], ["O", 0.3009, 0.1495, 0.2492], ["Ga", 0.4174, 0.0325, 0.2218], ["O", 0.3777, 0.758, 0.7169], ["O", 0.6259, 0.3771, 0.6095], ["Hf", 0.3304, 0.1027, 0.9464], ["Hf", 0.7493, 0.5674, 0.2958], ["O", 0.7797, 0.4449, 0.15], ["O", 0.0161, 0.2679, 0.3486], ["O", 0.9051, 0.8612, 0.2305], ["Hf", 0.9201, 0.2948, 0.6931], ["Ga", 0.63, 0.3068, 0.7516], ["O", 0.4119, 0.9822, 0.843], ["O", 0.7234, 0.99, 0.221], ["Ga", 0.1781, 0.2569, 0.6999], ["O", 0.8667, 0.0572, 0.045], ["O", 0.1774, 0.1536, 0.0103], ["O", 0.1137, 0.7, 0.106], ["Ga", 0.145, 0.5024, 0.7824], ["Ga", 0.7596, 0.1178, 0.4715], ["Hf", 0.5214, 0.887, 0.955], ["Ga", 0.3436, 0.695, 0.8698], ["Ga", 0.7494, 0.3681, 0.4954], ["Ga", 0.7411, 0.8318, 0.2112], ["O", 0.6967, 0.5652, 0.94], ["O", 0.8204, 0.228, 0.5685], ["O", 0.4438, 0.4766, 0.0743], ["O", 0.088, 0.2962, 0.1519], ["Ga", 0.3611, 0.6989, 0.569], ["O", 0.91, 0.3088, 0.0184], ["O", 0.402, 0.5472, 0.8424], ["Hf", 0.1634, 0.4409, 0.2433], ["O", 0.1217, 0.7967, 0.3025], ["O", 0.0469, 0.1842, 0.6144], ["O", 0.3846, 0.0411, 0.5694], ["O", 0.1035, 0.4927, 0.4121], ["Ga", 0.6826, 0.6605, 0.0617], ["O", 0.2249, 0.362, 0.8479], ["O", 0.2737, 0.3591, 0.3558], ["O", 0.4323, 0.7166, 0.2708], ["O", 0.2119, 0.5536, 0.6529], ["Hf", 0.9111, 0.338, 0.2146], ["O", 0.6351, 0.0236, 0.9568], ["O", 0.6739, 0.2592, 0.0094], ["Hf", 0.3811, 0.4027, 0.9391], ["O", 0.073, 0.0363, 0.2152], ["O", 0.4182, 0.2375, 0.9675], ["O", 0.8178, 0.679, 0.1562], ["O", 0.6113, 0.5917, 0.1863], ["O", 0.8442, 0.4209, 0.3581], ["O", 0.6797, 0.7517, 0.3345]]}, "structure_after_r2scan": {"lattice_angstrom": [[11.531, 0.009, -0.078], [0.009, 11.571, 0.096], [-0.078, 0.096, 11.375]], "sites_fractional": [["O", 0.2757, 0.1457, 0.773], ["Ga", 0.1635, 0.9465, 0.3272], ["O", 0.0323, 0.4827, 0.894], ["O", 0.4284, 0.5181, 0.4565], ["Ga", 0.1137, 0.5854, 0.9909], ["Ga", 0.8968, 0.1156, 0.8917], ["O", 0.6674, 0.033, 0.5548], ["O", 0.8152, 0.1953, 0.2015], ["Ga", 0.5243, 0.7766, 0.6986], ["O", 0.2979, 0.9179, 0.2465], ["O", 0.201, 0.454, 0.0497], ["Hf", 0.2586, 0.4787, 0.5042], ["Ga", 0.0299, 0.1533, 0.4643], ["O", 0.6854, 0.5399, 0.4648], ["O", 0.8254, 0.0725, 0.7612], ["O", 0.5068, 0.9557, 0.3506], ["Ga", 0.5505, 0.566, 0.8448], ["Ga", 0.5187, 0.7935, 0.3797], ["O", 0.5808, 0.4178, 0.307], ["O", 0.5363, 0.4022, 0.8502], ["O", 0.6083, 0.8975, 0.7578], ["O", 0.0079, 0.5059, 0.2042], ["O", 0.7818, 0.3417, 0.8013], ["O", 0.3256, 0.7713, 0.0293], ["O", 0.4757, 0.1932, 0.4125], ["Ga", 0.1676, 0.1514, 0.1695], ["Hf", 0.3058, 0.1974, 0.4308], ["O", 0.4319, 0.9942, 0.0615], ["O", 0.5243, 0.7348, 0.8808], ["O", 0.4718, 0.7716, 0.5364], ["O", 0.2812, 0.2983, 0.5712], ["O", 0.1704, 0.0695, 0.4347], ["O", 0.2682, 0.5761, 0.2418], ["Ga", 0.5267, 0.0506, 0.4779], ["Hf", 0.7654, 0.4033, 0.9784], ["Hf", 0.8969, 0.0386, 0.225], ["O", 0.2282, 0.6541, 0.4892], ["O", 0.5652, 0.1599, 0.7337], ["O", 0.5467, 0.1522, 0.1933], ["O", 0.0025, 0.2272, 0.8438], ["Hf", 0.4491, 0.5276, 0.2613], ["O", 0.0953, 0.4026, 0.6761], ["Ga", 0.5578, 0.5222, 0.5556], ["Hf", 0.6833, 0.1207, 0.087], ["O", 0.8845, 0.4565, 0.5865], ["O", 0.699, 0.2405, 0.4038], ["O", 0.9042, 0.0577, 0.4139], ["O", 0.5621, 0.6151, 0.6883], ["Hf", 0.9772, 0.7039, 0.231], ["Ga", 0.5756, 0.2633, 0.3042], ["O", 0.6408, 0.819, 0.0732], ["Hf", 0.084, 0.3261, 0.9717], ["Ga", 0.6765, 0.0378, 0.7315], ["Ga", 0.9537, 0.5078, 0.4514], ["O", 0.1875, 0.6413, 0.8574], ["O", 0.8981, 0.6366, 0.3714], ["Ga", 0.4144, 0.0919, 0.7129], ["Hf", 0.2686, 0.7504, 0.1905], ["O", 0.3067, 0.1453, 0.2488], ["Ga", 0.4248, 0.03, 0.2209], ["O", 0.3589, 0.7706, 0.733], ["O", 0.6155, 0.3775, 0.6057], ["Hf", 0.3289, 0.0961, 0.9472], ["Hf", 0.7305, 0.5585, 0.2927], ["O", 0.7724, 0.4455, 0.1525], ["O", 0.0114, 0.2599, 0.348], ["O", 0.8979, 0.8614, 0.2283], ["Hf", 0.9309, 0.3202, 0.6907], ["Ga", 0.6233, 0.3113, 0.7544], ["O", 0.413, 0.9855, 0.8374], ["O", 0.7237, 0.9938, 0.2171], ["Ga", 0.1872, 0.2606, 0.6976], ["O", 0.8764, 0.0654, 0.0379], ["O", 0.1757, 0.151, 0.0077], ["O", 0.1005, 0.6964, 0.0992], ["Ga", 0.176, 0.5012, 0.7763], ["Ga", 0.7771, 0.1252, 0.4818], ["Hf", 0.5387, 0.9006, 0.9431], ["Ga", 0.3384, 0.7042, 0.8858], ["Ga", 0.7454, 0.3758, 0.4998], ["Ga", 0.7327, 0.8338, 0.2155], ["O", 0.6896, 0.5659, 0.9376], ["O", 0.8265, 0.2417, 0.5782], ["O", 0.4108, 0.4197, 0.134], ["O", 0.0956, 0.2935, 0.1547], ["Ga", 0.3248, 0.6957, 0.5995], ["O", 0.918, 0.3341, 0.0295], ["O", 0.4016, 0.5574, 0.9091], ["Hf", 0.1658, 0.4401, 0.2396], ["O", 0.1174, 0.7961, 0.3001], ["O", 0.0512, 0.1976, 0.6171], ["O", 0.3908, 0.0577, 0.5608], ["O", 0.1036, 0.4758, 0.4166], ["Ga", 0.6695, 0.6648, 0.0582], ["O", 0.2309, 0.3575, 0.8518], ["O", 0.2817, 0.3569, 0.3536], ["O", 0.4223, 0.7149, 0.2798], ["O", 0.298, 0.5319, 0.6705], ["Hf", 0.911, 0.3407, 0.2185], ["O", 0.65, 0.0291, 0.9433], ["O", 0.6737, 0.2703, 0.0054], ["Hf", 0.3765, 0.3953, 0.9683], ["O", 0.0742, 0.0335, 0.2175], ["O", 0.4184, 0.2284, 0.9667], ["O", 0.8044, 0.6761, 0.1581], ["O", 0.5877, 0.5945, 0.1768], ["O", 0.8404, 0.4202, 0.3641], ["O", 0.6669, 0.7504, 0.3371]]}, "run_times": ["r²SCAN and HSE06 on the channel's crystal in our DFT code (8 atoms): 8 s on 16 vCPUs (Intel Xeon).", "melt, quench and vibrations of the glass with PET-MAD, 6 runs (108 atoms): 5,828 to 6,264 s each on 4 vCPUs (AMD EPYC).", "r²SCAN relaxation of the glass in our DFT code, 6 runs (108 atoms): 236 to 1,474 s each on 16 vCPUs (AMD EPYC, Intel Xeon).", "levels of the glass in our DFT code, once with HSE06 and twice with dielectric-dependent PBE0, 6 runs (108 atoms): 441 to 980 s each on 16 vCPUs (AMD EPYC, Intel Xeon).", "melt and quench of the insulator on the channel with PET-MAD, 10 runs (288 atoms): 578 to 1,824 s each on 16 vCPUs (AMD EPYC, Intel Xeon).", "r²SCAN relaxation of the stack in our DFT code, 10 runs (384 atoms): 225 to 684 s each on 16 vCPUs (Intel Xeon)."]}